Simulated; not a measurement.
{"film": "hydrogenated amorphous silicon carbonitride (SiCN:H) with 39% H", "guest": "Bi", "charge": "0", "method": "Plane-wave PAW DFT in our DFT code, at Γ, in fixed periodic cells with one added atom of the guest. Many starts were proposed by a learned potential, and r²SCAN found every structure here, with a cutoff of 330 eV, coarse grids and a held total spin. Energies are single points at those structures, with a free spin and the program's search for lower electronic states, in r²SCAN, r²SCAN+rVV10 and PBEsol at 570 eV, and in HSE06 and DD-PBE0 at 510 eV. (The cutoffs are smooth, and the program's warnings quote their upper ends, 10% higher.) Another method may prefer another site, spin or path than r²SCAN's. DD-PBE0 is PBE0 with 1/ε∞ of exact exchange, here 0.3. A full shell with a wide gap was tested for a magnetic state only in r²SCAN. There is no spin–orbit coupling, and no thermal or zero-point term. A cell's highest filled and lowest empty Kohn–Sham levels are given where they lie at the guest, shifted for its images, which can put them outside the gap.", "cells": "The film is modelled by 5 periodic cells, with no surface, which were chosen from 12 for a low energy and a wide gap. Each was built from chosen groups, with no dangling bond, by Wooten, Winer and Weaire's bond switching on our own rough springs, at a chosen 1.9 g/cm³, so its chemistry is assumed, and a deposited film has more defects. The learned potential PET-MAD-S 1.6 then relaxed each, with or without a brief anneal, and kept whichever of 50 or more local disturbances lowered it, and r²SCAN+rVV10 relaxed it to zero stress. This record uses 4 of them.", "check_against_measurements": "This film and charge haven't been checked. In the method's main check, which it missed, singly charged ions' barriers in SiO₂ and As₂Se₃ were about a quarter too low. Six looser comparisons were from 56% too low to 31% too high, and four disputed or doubtful measurements were missed by factors of 2 to 9.", "known_errors": "Cells' barriers scatter by a median 21% of their mean. A missed chain leaves a barrier too high, and a missed site too low. Searched twice as hard from another seed, 11 barriers under 2.8 eV moved by a mean of 7% (37% at worst). Higher ones are usually too high: 11 moved by a mean of 12% (39% at worst), mostly downwards. The RPA, at r²SCAN's structures, differed from 113 full shells' barriers by a mean of 4%, and VASP's r²SCAN from 14 barriers by 1%. In cells four times as large, 9 barriers at charge +1 moved by a mean of 1.4%, and 3 other saddles weren't found again. Real films have rarer and deeper traps, and other defects, than a few small cells do.", "film_alone": {"atoms_in_a_cell": {"Si": 36, "N": 22, "C": 28, "H": 54}, "density_g_per_cm3": 1.89, "r²SCAN_permittivity_at_Γ_as_a_median_of_three_cells": {"static": 4.92, "optical": 3.31}, "gap_at_Γ_eV": {"r²SCAN": 4.04, "r²SCAN+rVV10": 3.95, "PBEsol": 3.52, "HSE06": 4.76, "DD-PBE0": 5.89}}, "definitions": "A cell's barrier is the highest top on the lowest chain of hops found that takes the guest from its lowest site to a site at least 10 Å away, and counts from the lowest site. The search, in r²SCAN, pulled the guest from the low sites in many directions, ran elastic bands between some of them, converged the saddles that mattered, and relaxed to both sides of each. The other methods were run only at the first site and r²SCAN's one or two highest tops, so they can miss their own highest. It's that atom's own barrier, with no field and no other defect. The charge is the whole cell's, and the barrier has no correction for its images. The film's strain energy is that of its atoms as they stand, with the guest taken away, over the untouched film. Its lasting change compares the last site with the first, each emptied and relaxed. Two of the film's atoms count as bonded up to 0.33 Å over their covalent radii's sum, unless both are Si, Ge, B or P and they share two or more N, O or C neighbours. A bond is listed as broken or made only if their distance also changes by over 0.5 Å, and a metal's contacts with metals, Si or Ge aren't listed.", "this_charge's_mean_energy_over_the_stablest_at_mid-gap_eV": {"r²SCAN": 0.0, "HSE06": 0.0}, "mean_barrier_eV": {"r²SCAN": 2.01, "r²SCAN+rVV10": 2.0, "PBEsol": 2.13, "HSE06": 2.11, "DD-PBE0": 2.13}, "methods_spread_percent_of_r²SCAN's": 6, "methods_agree_on_the_cells'_order": true, "rates": {"about": "log₁₀ of the rate a second of such a move, from each method's mean barrier, with an assumed prefactor of 10¹³ a second, no field, and the film and the charge unchanged. An error of 0.2 eV is 1.5 powers of ten at 400 °C.", "100 °C": {"r²SCAN": -14.1, "r²SCAN+rVV10": -14.0, "PBEsol": -15.8, "HSE06": -15.5, "DD-PBE0": -15.8, "r²SCAN's_slowest_and_fastest_cells": [-19.0, -5.6]}, "400 °C": {"r²SCAN": -2.0, "r²SCAN+rVV10": -2.0, "PBEsol": -2.9, "HSE06": -2.8, "DD-PBE0": -2.9, "r²SCAN's_slowest_and_fastest_cells": [-4.8, 2.7]}}, "by_cell": {"cell 1": {"search": "151 pulls and 6 bands met 64 sites and 6 converged saddles, in 6,428 force calls, of which the last 3,921 gained little or nothing.", "barrier_eV": {"r²SCAN": 1.38, "r²SCAN+rVV10": 1.37, "PBEsol": 1.56, "HSE06": 1.49, "DD-PBE0": 1.51}, "r²SCAN": {"lowest_site": {"film's_bonds_changed": {"broken": {"Si–C": 1}}, "neighbours_Å": "C 2.30, Si 2.60", "guest's_Bader_charge_e": 0.31, "cell's_moment_μB": 1.0, "guest's_Hirshfeld_moment_μB": 0.72, "highest_filled_level": {"over_the_film's_valence_edge_eV": 0.52, "share_on_the_guest": 0.54}, "lowest_empty_level": {"over_the_film's_valence_edge_eV": 2.02, "share_on_the_guest": 0.52}, "film's_strain_energy_eV": 2.66, "atoms_within_3.6_Å_of_the_guest_xyz": "C -0.19 1.90 -1.28; Si -1.35 1.66 1.47; H 1.56 -0.39 -2.17; H -1.22 2.16 -1.09; H 1.57 0.72 2.51; H -2.72 -1.26 -0.94; H -2.13 -2.31 0.36; H 3.13 -0.58 -0.12; H -1.79 -0.31 2.69; Si -0.03 1.28 -3.01; C 1.55 0.31 -3.01; N -2.18 0.61 2.55; Si 0.81 3.34 -0.63; C 2.11 2.72 0.74; H -1.21 0.42 -3.32; N -0.21 2.65 2.41"}, "highest_top": {"distance_from_the_lowest_site_Å": 0.8, "film's_bonds_changed_since_then": {"made": {"Si–C": 1}}, "neighbours_Å": "Si 3.05", "guest's_Bader_charge_e": 0.11, "cell's_moment_μB": 3.0, "guest's_Hirshfeld_moment_μB": 2.08, "highest_filled_level": {"over_the_film's_valence_edge_eV": 1.16, "share_on_the_guest": 0.53}, "lowest_empty_level": {"over_the_film's_valence_edge_eV": 2.03, "share_on_the_guest": 0.46}, "film's_strain_energy_eV": 0.39, "atoms_within_3.6_Å_of_the_guest_xyz": "H 1.65 0.33 -2.20; H -1.78 0.62 2.08; C -0.56 2.62 -1.10; H -2.39 -1.67 -0.08; H 1.31 1.45 2.20; H 2.94 0.15 -0.48; Si -1.48 2.56 0.75; H -2.94 -0.54 -1.33; N -2.32 1.44 1.82; Si -0.24 1.82 -2.83; C 1.40 0.99 -3.02; H -1.39 0.90 -3.07; C -3.15 -1.50 -0.85"}, "hops": [{"top_eV": 1.38, "neighbours_at_the_top_Å": "Si 3.05", "next_site_eV": 0.36, "neighbours_there_Å": "none (the nearest is H at 2.86)", "guest_moves_Å": 2.9, "film's_largest_move_Å": 2.1}, {"top_eV": 1.22, "neighbours_at_the_top_Å": "none (the nearest is H at 2.64)", "next_site_eV": 0.34, "neighbours_there_Å": "H 1.80, Si 2.74", "guest_moves_Å": 10.0, "film's_largest_move_Å": 2.2, "lesser_sites_passed": 2}, {"top_eV": 1.18, "neighbours_at_the_top_Å": "H 1.96", "next_site_eV": 0.36, "neighbours_there_Å": "none (the nearest is H at 2.86)", "guest_moves_Å": 2.6, "film's_largest_move_Å": 2.2}], "film's_bonds_changed_at_the_end": {"made": {"Si–C": 1}}, "lasting_change_in_the_film_eV": 0.0}}, "cell 2": {"search": "143 pulls and 6 bands met 61 sites and 13 converged saddles, in 6,185 force calls, of which the last 3,824 gained little or nothing.", "barrier_eV": {"r²SCAN": 2.05, "r²SCAN+rVV10": 2.05, "PBEsol": 2.21, "HSE06": 2.12, "DD-PBE0": 2.1}, "r²SCAN": {"lowest_site": {"film's_bonds_changed": {"broken": {"Si–C": 1}}, "neighbours_Å": "C 2.27, Si 2.71", "guest's_Bader_charge_e": 0.31, "cell's_moment_μB": 1.0, "guest's_Hirshfeld_moment_μB": 0.73, "highest_filled_level": {"over_the_film's_valence_edge_eV": 0.86, "share_on_the_guest": 0.57}, "lowest_empty_level": {"over_the_film's_valence_edge_eV": 2.34, "share_on_the_guest": 0.55}, "film's_strain_energy_eV": 2.8, "atoms_within_3.6_Å_of_the_guest_xyz": "C -0.80 -0.19 -2.12; Si 0.19 -2.68 -0.33; H -0.85 0.81 -2.57; H -2.56 -1.26 0.50; H 2.17 0.03 2.08; H 2.47 1.56 1.24; Si -2.54 -0.89 -1.90; Si 0.21 -1.46 -2.99; N 0.37 -2.16 2.60; N 1.74 -2.89 0.43; C 2.94 0.67 1.65; C -3.06 -1.79 -0.31"}, "highest_top": {"distance_from_the_lowest_site_Å": 10.6, "film's_bonds_changed_since_then": {"made": {"Si–C": 1}}, "neighbours_Å": "H 2.10", "guest's_Bader_charge_e": 0.16, "cell's_moment_μB": 1.0, "guest's_Hirshfeld_moment_μB": 0.64, "highest_filled_level": {"over_the_film's_valence_edge_eV": 1.56, "share_on_the_guest": 0.42}, "lowest_empty_level": {"over_the_film's_valence_edge_eV": 2.38, "share_on_the_guest": 0.36}, "film's_strain_energy_eV": 0.45, "atoms_within_3.6_Å_of_the_guest_xyz": "H 1.63 -0.36 1.27; H -0.93 2.13 0.63; H -0.86 -1.14 1.96; H 1.53 0.18 -2.29; H -2.22 -1.66 0.20; H -1.95 1.14 -1.85; Si 2.08 -1.85 1.47; H 2.92 0.20 -1.21; H 0.74 -3.11 -0.10; C 2.45 -0.34 -2.05; H -1.30 0.87 2.84; H 2.08 2.48 0.50; C 1.81 -2.89 -0.02; H -1.76 -2.24 -1.90; C -1.79 2.80 0.83"}, "hops": [{"top_eV": 1.97, "neighbours_at_the_top_Å": "H 2.27", "next_site_eV": 0.67, "neighbours_there_Å": "none (the nearest is H at 2.89)", "guest_moves_Å": 2.7, "film's_largest_move_Å": 2.0, "lesser_sites_passed": 1}, {"top_eV": 1.36, "neighbours_at_the_top_Å": "none (the nearest is H at 2.43)", "next_site_eV": 1.36, "neighbours_there_Å": "H 2.04", "guest_moves_Å": 5.7, "film's_largest_move_Å": 1.3, "lesser_sites_passed": 3}, {"top_eV": 1.28, "neighbours_at_the_top_Å": "none (the nearest is H at 2.47)", "next_site_eV": 0.84, "neighbours_there_Å": "none (the nearest is H at 2.59)", "guest_moves_Å": 2.1, "film's_largest_move_Å": 0.7}, {"top_eV": 2.03, "neighbours_at_the_top_Å": "H 2.27", "next_site_eV": 1.73, "neighbours_there_Å": "H 1.98, H 2.37", "guest_moves_Å": 4.4, "film's_largest_move_Å": 0.5}, {"top_eV": 2.05, "neighbours_at_the_top_Å": "H 2.10", "next_site_eV": 0.62, "neighbours_there_Å": "H 1.81, Si 2.58", "guest_moves_Å": 2.8, "film's_largest_move_Å": 2.1}], "film's_bonds_changed_at_the_end": {"broken": {"Si–H": 1}, "made": {"Si–C": 1}}, "lasting_change_in_the_film_eV": -0.11}}, "cell 3": {"search": "4 paths that a learned potential proposed, 280 pulls (47 of them drawing together atoms of the film that had lost a bond) and 12 bands met 134 sites and 27 converged saddles, in 13,259 force calls, of which the last 3,834 gained little or nothing.", "barrier_eV": {"r²SCAN": 2.37, "r²SCAN+rVV10": 2.36, "PBEsol": 2.41, "HSE06": 2.43, "DD-PBE0": 2.45}, "r²SCAN": {"lowest_site": {"film's_bonds_changed": {"broken": {"Si–C": 1}}, "neighbours_Å": "C 2.26, Si 2.63", "guest's_Bader_charge_e": 0.38, "cell's_moment_μB": 1.0, "guest's_Hirshfeld_moment_μB": 0.71, "highest_filled_level": {"over_the_film's_valence_edge_eV": 0.45, "share_on_the_guest": 0.54}, "lowest_empty_level": {"over_the_film's_valence_edge_eV": 1.94, "share_on_the_guest": 0.51}, "film's_strain_energy_eV": 3.53, "atoms_within_3.6_Å_of_the_guest_xyz": "C 0.78 0.55 2.05; H 1.67 -1.98 0.25; Si -2.22 1.40 -0.18; H 1.79 0.93 1.86; H 0.87 -0.39 2.59; H -0.63 1.08 -2.57; H -0.35 -2.60 1.19; H -0.14 -2.39 -1.83; H -2.62 0.85 -1.49; H 1.81 1.67 -2.23; Si -0.32 1.73 2.94; H 2.40 -1.72 1.85; H -2.50 -2.43 0.10; C 2.46 -2.30 0.93; N -0.61 2.05 -2.84"}, "highest_top": {"distance_from_the_lowest_site_Å": 3.4, "film's_bonds_changed_since_then": "none", "neighbours_Å": "C 2.23", "guest's_Bader_charge_e": 0.44, "cell's_moment_μB": 1.0, "guest's_Hirshfeld_moment_μB": 1.36, "highest_filled_level": {"over_the_film's_valence_edge_eV": 1.17, "share_on_the_guest": 0.48}, "lowest_empty_level": {"over_the_film's_valence_edge_eV": 2.68, "share_on_the_guest": 0.51}, "film's_strain_energy_eV": 3.36, "atoms_within_3.6_Å_of_the_guest_xyz": "C -2.22 -0.26 -0.09; H 0.00 2.18 1.41; H 1.63 -0.47 -1.97; H 1.52 0.85 2.03; H -2.44 -0.22 -1.16; H -2.46 -1.26 0.27; H 1.90 -1.88 0.77; H -0.45 -2.85 -0.25; H 2.42 1.50 0.58; H -1.33 0.86 2.57; H -1.02 -2.31 -1.84; C -0.36 -3.01 -1.33; C 0.00 3.22 1.09; Si -3.15 1.00 0.89; C 2.23 -1.32 -2.29"}, "hops": [{"top_eV": 2.37, "neighbours_at_the_top_Å": "C 2.23", "next_site_eV": 1.83, "neighbours_there_Å": "C 2.30", "guest_moves_Å": 4.1, "film's_largest_move_Å": 2.0, "lesser_sites_passed": 1}, {"top_eV": 2.19, "neighbours_at_the_top_Å": "C 2.65", "next_site_eV": 0.79, "neighbours_there_Å": "N 2.48", "guest_moves_Å": 1.7, "film's_largest_move_Å": 1.5}, {"top_eV": 2.07, "top_is": "the highest point of a pull or a band, as no saddle converged", "neighbours_at_the_top_Å": "H 2.27", "next_site_eV": 1.31, "neighbours_there_Å": "N 2.42", "guest_moves_Å": 5.7, "film's_largest_move_Å": 1.1, "lesser_sites_passed": 3}], "film's_bonds_changed_at_the_end": {"made": {"Si–C": 1}}, "lasting_change_in_the_film_eV": 0.0}}, "cell 4": {"search": "8 paths that a learned potential proposed, 258 pulls and 12 bands met 121 sites and 55 converged saddles, in 16,768 force calls, of which the last 3,944 gained little or nothing.", "barrier_eV": {"r²SCAN": 2.24, "r²SCAN+rVV10": 2.23, "PBEsol": 2.34, "HSE06": 2.4, "DD-PBE0": 2.45}, "r²SCAN": {"lowest_site": {"film's_bonds_changed": {"broken": {"Si–C": 1}}, "neighbours_Å": "C 2.34, Si 2.61", "guest's_Bader_charge_e": 0.39, "cell's_moment_μB": 1.0, "guest's_Hirshfeld_moment_μB": 0.64, "highest_filled_level": {"over_the_film's_valence_edge_eV": 1.11, "share_on_the_guest": 0.42}, "lowest_empty_level": {"over_the_film's_valence_edge_eV": 2.4, "share_on_the_guest": 0.44}, "film's_strain_energy_eV": 1.37, "atoms_within_3.6_Å_of_the_guest_xyz": "C 1.88 1.14 -0.79; H -2.16 1.27 -0.67; Si -0.77 2.23 1.11; H 1.39 -0.81 2.23; H 1.12 -2.58 -0.38; C -2.44 1.68 0.31; H -0.36 0.75 -2.91; H 0.43 -2.27 -1.96; Si 3.00 0.25 0.41; C 2.42 -0.44 2.18; C 1.29 -2.73 -1.45; H -2.90 -1.52 -1.08; Si 2.07 0.93 -2.68; Si 1.71 3.01 -0.60"}, "highest_top": {"distance_from_the_lowest_site_Å": 8.7, "film's_bonds_changed_since_then": {"made": {"Si–C": 1}}, "neighbours_Å": "H 2.15", "guest's_Bader_charge_e": 0.13, "cell's_moment_μB": 3.0, "guest's_Hirshfeld_moment_μB": 2.09, "highest_filled_level": {"over_the_film's_valence_edge_eV": 1.36, "share_on_the_guest": 0.45}, "lowest_empty_level": {"over_the_film's_valence_edge_eV": 2.18, "share_on_the_guest": 0.5}, "film's_strain_energy_eV": 0.22, "atoms_within_3.6_Å_of_the_guest_xyz": "H 1.53 0.74 1.31; H -2.36 1.15 0.40; H -0.56 -2.68 0.81; H -2.58 -0.81 1.00; H 2.61 1.46 -0.94; H 0.72 3.10 0.13; H 0.26 2.83 -1.55; Si 3.01 0.28 1.21; H 0.68 -3.28 -0.30; C 0.35 -3.29 0.75; H 1.90 -0.16 -2.82; H -1.21 0.08 3.19; H 0.99 0.71 3.24; C -2.79 2.05 -0.03; C 0.09 3.46 -0.68; H 3.00 -1.86 0.07; H -1.86 1.34 -2.70; C 3.00 -1.61 1.14"}, "hops": [{"top_eV": 1.97, "neighbours_at_the_top_Å": "H 2.39, N 2.52", "next_site_eV": 1.54, "neighbours_there_Å": "N 2.40", "guest_moves_Å": 2.7, "film's_largest_move_Å": 1.6, "lesser_sites_passed": 1}, {"top_eV": 1.96, "neighbours_at_the_top_Å": "H 2.04, Si 3.08", "next_site_eV": 0.85, "neighbours_there_Å": "H 1.81, Si 2.66", "guest_moves_Å": 2.9, "film's_largest_move_Å": 2.4, "lesser_sites_passed": 2}, {"top_eV": 1.96, "neighbours_at_the_top_Å": "H 1.94", "next_site_eV": 1.6, "neighbours_there_Å": "H 1.92", "guest_moves_Å": 0.4, "film's_largest_move_Å": 2.9}, {"top_eV": 1.71, "neighbours_at_the_top_Å": "none (the nearest is H at 2.64)", "next_site_eV": 1.96, "neighbours_there_Å": "H 1.95", "guest_moves_Å": 3.8, "film's_largest_move_Å": 2.0, "lesser_sites_passed": 1}, {"top_eV": 2.24, "neighbours_at_the_top_Å": "H 2.15", "next_site_eV": 1.67, "neighbours_there_Å": "N 2.38", "guest_moves_Å": 7.2, "film's_largest_move_Å": 1.8, "lesser_sites_passed": 2}], "film's_bonds_changed_at_the_end": {"made": {"Si–C": 1}}, "lasting_change_in_the_film_eV": 0.0}}}, "doubts": ["Some of these results are doubtful; see the notes after them."], "notes_on_the_results": {"doubts": ["At the highest top in cell 1, in r²SCAN, r²SCAN+rVV10 and HSE06, much of the spin lies in the film, away from the guest.", "At the highest top in cell 1, the state in r²SCAN, r²SCAN+rVV10, HSE06 and DD-PBE0 has a moment of about 3 μB, but the structure was found with 1.", "In cell 1 the single points put the barrier far from the search's own, so an electronic state probably differs.", "At the highest top in cell 4, in r²SCAN, r²SCAN+rVV10, HSE06 and DD-PBE0, much of the spin lies in the film, away from the guest.", "At the highest top in cell 4, the state in r²SCAN, r²SCAN+rVV10, HSE06 and DD-PBE0 has a moment of about 3 μB, but the structure was found with 1."]}, "run_times": ["further relaxations at one charge, in r²SCAN at the searches' cutoff, in our DFT code, 4 runs (141 atoms): 1,615 to 3,106 s each on 16 vCPUs (AMD EPYC, Intel Xeon).", "a stretch of the search for hops, in r²SCAN at the searches' cutoff, in our DFT code, 11 runs (141 atoms): 2,846 to 11,046 s each on 16 vCPUs (AMD EPYC, Intel Xeon).", "single points in r²SCAN, with the search for lower states, in our DFT code, 12 runs (140 to 141 atoms): 60 to 2,056 s each on 8 vCPUs (AMD EPYC, AMD EPYC 9755, Intel Xeon).", "single points in r²SCAN, then r²SCAN+rVV10, then PBEsol, with the search for lower states, in our DFT code, 11 runs (141 atoms): 123 to 812 s each on 8 vCPUs (AMD EPYC, Intel Xeon, Intel Xeon Platinum 8488C).", "single points in HSE06, then DD-PBE0, with the search for lower states, in our DFT code, 11 runs (141 atoms): 21 to 47 s each on one H100.", "relaxations of the film with the guest taken out, in r²SCAN at the searches' cutoff, in our DFT code, 4 runs (140 atoms): 200 to 369 s each on 4 vCPUs (AMD EPYC, AMD EPYC 9755, Intel Xeon).", "bands that could complete a lower chain, in r²SCAN at the searches' cutoff, in our DFT code, 3 runs (141 atoms): 36 to 80 s each on one H100.", "searches for saddles and their ends with a learned potential, and not DFT, 4 runs (141 atoms): 235 to 327 s each on one shared H100.", "saddles from proposed paths, in r²SCAN at the searches' cutoff, in our DFT code, 2 runs (141 atoms): 7,485 to 15,547 s each on 16 vCPUs (Intel Xeon).", "a stretch of the search for hops, in r²SCAN at the searches' cutoff, in our DFT code, 3 runs (141 atoms): 1,311 to 1,601 s each on one H100."]}